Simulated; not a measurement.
{"formula": "La3CoSb", "space_group": "Pm-3m", "property": "altermagnetism and spin splitting", "method": {"name": "r²SCAN+rVV10", "program": "dft", "known_error": "Its classing of a given order agreed with a second analysis for all 137 antiferromagnets in our tests, so it is as sure as the calculated order and structure."}, "notes": ["In the calculated order, spins are opposed in all of the Co–Co pairs at 5.24 Å and in none at 7.41 Å. The real crystal's pattern can be another.", "The values leave out spin–orbit coupling.", "The remaining notes are on the crystal's structure and ground state.", "r²SCAN puts the magnetic metals Cr, Fe and Co too low in energy beside many of their compounds, so one that has been made can seem unstable, most of all where that element is among its competing phases."], "caution": "The crystal's structure or ground state is in some doubt; see the notes after the results.", "structure": {"cell": {"a": 5.24}, "sites": [["La", "3c", 0, 0.5, 0.5], ["Co", "1b", 0.5, 0.5, 0.5], ["Sb", "1a", 0, 0, 0]], "relaxed_in": "r²SCAN+rVV10", "starting_structure": "a calculated one from the Alexandria database"}, "values": {"is_altermagnet": false, "largest_spin_moment_within_a_sphere_μB": 0.22}, "ground_state": {"method": "r²SCAN+rVV10", "program": "dft", "energy_above_hull_meV_per_atom": 106, "magnetic_order": "antiferromagnetic"}, "notes_on_the_results": {"notes": ["It isn't an altermagnet, since a translation takes one spin's atoms to the other's, which makes the two spins' bands the same at every k-point. None of the orders that were searched is one.", "The remaining notes are on the crystal's structure and ground state.", "Another structure of this formula, one from Alexandria in space group Pnma, lies 95 meV per atom below the crystal.", "DFT often gives a metal weak moments that the real one lacks, so this one's may not be real."]}}